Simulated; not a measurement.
{"formula": "Mn2Co5SiB2", "space_group": "P4/mbm", "property": "electric field gradients and quadrupole couplings", "method": {"name": "r²SCAN", "program": "dft", "known_error": "In our tests on 74 crystals, none a known magnet or with a U, 83 quadrupole couplings lay typically 10% from the measured ones, but small ones can be far off, and in four salts with nearly degenerate d orbitals Fe's Mössbauer splittings were mostly 1.6 to 3 times too large."}, "notes": ["The gradients are for atoms at rest. Vzz is the tensor's principal value of largest size. A coupling is the size of eQVzz/h, for the isotope's tabulated quadrupole moment Q (Stone, IAEA, INDC(NDS)-0833, 2021). A site's number counts its element's sites in the structure's order.", "At Mn, Co1, Co2 and Si, a coarser mesh of k-points may change the gradient by up to a quarter, or by 0.04 × 10²¹ V/m² where it is small.", "The gradients are those of the magnetic state, whose order, uneven filling of the orbitals or slight distortion can give a site a gradient or an asymmetry that the structure's symmetry forbids. Where it makes a site's atoms differ, the largest is given. An NQR line leaves out the hyperfine field of that order, which would split it.", "The remaining notes are on the crystal's structure and ground state.", "r²SCAN puts the magnetic metals Cr, Fe and Co too low in energy beside many of their compounds, so one that has been made can seem unstable, most of all where that element is among its competing phases.", "r²SCAN can give a metal moments that are too large, or that the real one lacks, and can choose the wrong order."], "caution": "Some of these results are doubtful; see the notes after them.", "structure": {"cell": {"a": 8.423, "c": 2.777}, "sites": [["Mn", "4g", 0.176, 0.676, 0], ["Co", "2c", 0, 0.5, 0.5], ["Co", "8j", 0.0681, 0.2127, 0.5], ["Si", "2a", 0, 0, 0], ["B", "4g", 0.3758, 0.8758, 0]], "relaxed_in": "r²SCAN", "starting_structure": "a calculated one from the Alexandria database"}, "values": {"sites": {"Mn": {"Vzz_1e21_V_per_m2": 2.77, "asymmetry": 0.8, "isotope": "55Mn", "quadrupole_coupling_size_MHz": 22.1, "highest_NQR_line_MHz": 6.04}, "Co1": {"Vzz_1e21_V_per_m2": 4.63, "asymmetry": 0.22, "isotope": "59Co", "quadrupole_coupling_size_MHz": 47.1, "highest_NQR_line_MHz": 10.0}, "Co2": {"Vzz_1e21_V_per_m2": 3.03, "asymmetry": 0.93, "isotope": "59Co", "quadrupole_coupling_size_MHz": 30.7, "highest_NQR_line_MHz": 5.97}, "Si": {"Vzz_1e21_V_per_m2": 1.84, "asymmetry": 0.0}, "B": {"Vzz_1e21_V_per_m2": -0.24, "asymmetry": 0.36, "Vzz_axis": "along c", "isotope": "11B", "quadrupole_coupling_size_MHz": 0.234, "highest_NQR_line_MHz": 0.12}}}, "ground_state": {"method": "r²SCAN", "program": "dft", "energy_above_hull_meV_per_atom": 14, "magnetic_order": "ferromagnetic"}, "notes_on_the_results": {"notes": ["By Löwdin's projections, B's p orbital along the axis of Vzz holds 0.92 electrons, and the two across it 0.96 each on average. These counts move charge from anions to cations, so they compare only between sites with like neighbours, and to about 0.03 electron. In our tests an imbalance of under 0.2 electron followed the gradient poorly.", "Where the asymmetry is near 1, Vzz's sign and axis say little."]}, "run_times": {"this_property": ["r²SCAN single point with electric field gradients, 2 runs (20 atoms, spin-polarised): 53 s (450 k-points) and 88 s (936 k-points) on 16 vCPUs (AMD EPYC).", "r²SCAN single point (20 atoms, 450 k-points, spin-polarised): 64 s on 16 vCPUs (AMD EPYC).", "Together these used 55 vCPU-minutes."]}}